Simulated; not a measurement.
{"formula": "Sr5Zr3F22", "space_group": "P2_12_12", "property": "surface energy and band edges", "of": {"face": "(0 0 1)", "termination": "Sr, with Sr at 0.42 Å and 2 F at 0.53 Å beneath it as cut"}, "method": {"name": "r²SCAN on a slab, with HSE06 for the band edges that are marked so", "program": "dft", "known_error": "In our tests on ten faces, ionisation energies were on average 0.4 eV off in HSE06 and 0.8 in r²SCAN, and up to 1.1 and 1.7 too low (MgO), and seven faces' affinities 0.3 and 0.4 eV off on average, and up to 0.9 and 1.2; the surface energy is untested."}, "notes": ["The cut breaks 15.2 Sr–F (2.52 to 2.56 Å) bonds per nm², for the two new faces together.", "The slab is bare and stoichiometric. A learned potential (PET-OMat) chose its cut and starting positions, from which r²SCAN relaxed it, with its middle held. A reconstruction may have been missed.", "The remaining notes are on the crystal's structure and ground state.", "The gap of a halide in r²SCAN is typically 25 to 35% too narrow, by our tests."], "caution": "Some of these results are doubtful; see the notes after them.", "values": {"surface_energy_J_per_m2": 0.51, "ionisation_energy_eV": 8.16, "electron_affinity_eV": 1.89, "ionisation_energy_hse06_eV": 9.25, "electron_affinity_hse06_eV": 1.42, "gap_at_face_eV": 6.26, "tensile_surface_stress_averaged_over_directions_N_per_m": 0.0, "outer_atoms_move_out_from_slab_middle_A": {"Sr": -0.7}}, "structure": {"cell": {"a": 7.643, "b": 10.334, "c": 10.256}, "sites": [["Sr", "2a", 0, 0, 0.0216], ["Sr", "2a", 0, 0, 0.461], ["Sr", "2b", 0, 0.5, 0.9371], ["Sr", "4c", 0.2358, 0.7058, 0.2529], ["Zr", "2b", 0, 0.5, 0.5386], ["Zr", "4c", 0.2463, 0.788, 0.7751], ["F", "4c", 0.0112, 0.7987, 0.8759], ["F", "4c", 0.0281, 0.3425, 0.1237], ["F", "4c", 0.0639, 0.158, 0.2923], ["F", "4c", 0.0672, 0.8471, 0.635], ["F", "4c", 0.088, 0.3895, 0.3702], ["F", "4c", 0.0906, 0.6104, 0.7073], ["F", "4c", 0.2121, 0.3916, 0.6005], ["F", "4c", 0.2139, 0.6069, 0.4735], ["F", "4c", 0.2163, 0.9832, 0.8313], ["F", "4c", 0.2369, 0.8873, 0.1143], ["F", "4c", 0.2409, 0.1541, 0.0737]], "relaxed_in": "r²SCAN", "starting_structure": "a measured one from the Crystallography Open Database", "slab": {"atoms": 120, "thickness_A": 20.5, "surface_cell": {"a": 7.64, "b": 10.33, "gamma": 90.0}}}, "ground_state": {"method": "r²SCAN", "program": "dft", "energy_above_hull_meV_per_atom": 0, "magnetic_order": "none"}, "notes_on_the_results": {"notes": ["The gap is wider than any in our tests, so the band edges may be off by more than in those.", "The surface stress isn't converged with thickness: a thinner slab gives -0.3 N/m."]}, "run_times": {"this_property": ["The learned potential PET-OMat, first guess at the structure, which DFT may not use (60 atoms): 14 s on 4 vCPUs (AMD EPYC).", "The learned potential PET-OMat, screening and relaxations of candidate slabs, 4 runs: from 2.5 min (at most 128 atoms, 1 face) to 14 min (at most 200 atoms, 5 faces) on 16 vCPUs, summing to 30 min.", "r²SCAN relaxation in a fixed cell, 8 runs (6 k-points, cell with vacuum): from 29 s (60 atoms, 6 steps) to 3.1 min (180 atoms, 5 steps) on 16 vCPUs (AMD EPYC), summing to 13 min.", "r²SCAN single point, 14 runs: from 17 s (60 atoms, 18 k-points) to 2.3 min (180 atoms, 6 k-points, cell with vacuum) on 16 vCPUs (AMD EPYC), summing to 12 min.", "r²SCAN single point (60 atoms, 4 k-points, cell with vacuum): 42 s on 4 vCPUs (AMD EPYC).", "r²SCAN single point with band energies, 5 runs: from 14 s (60 atoms, 12 k-points, bands at 1 k-point) to 7.9 min (180 atoms, 6 k-points, bands at 14 k-points, cell with vacuum) on 16 vCPUs (AMD EPYC), summing to 20 min.", "r²SCAN single point with band energies (60 atoms, 8 k-points, bands at 1 k-point): 25 s on 4 vCPUs (AMD EPYC).", "HSE06 single point (60 atoms, 8 k-points): 35 s on 32 vCPUs (AMD EPYC).", "HSE06 single point, 4 runs (cell with vacuum): from 78 s (60 atoms, 4 k-points) to 2.7 min (120 atoms, 2 k-points) on 16 vCPUs (AMD EPYC), summing to 7.2 min.", "Together these used 22 vCPU-hours.", "These runs were for 4 cuts of its faces together."]}}